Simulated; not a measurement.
{"formula": "Sc2PaIO8", "space_group": "Cmmm", "property": "effective masses", "method": {"name": "r²SCAN without spin–orbit coupling or phonons, as the bare bands' conductivity masses, averaged over each edge's carriers at 300 K", "program": "The DFT code and BoltzTraP2 26.3.1", "known_error": "We have no test on f bands, whose masses depend strongly on the functional."}, "notes": ["A carrier's mass is the harmonic mean over directions.", "The distance to the next band is the least at one k-point, among the states within 0.1 eV of the edge.", "In reality an actinide's 5f bands are much changed by spin–orbit coupling and by correlation, which are left out, so the figures for any edge that is made of them are only a rough guide.", "Coordinates of k are in the reciprocal axes of the conventional cell.", "The remaining notes are on the crystal's structure and ground state.", "Few compounds of Pa have been made, so a missing competing phase is likelier than usual.", "Where empty 5f levels set the gap, that in r²SCAN can be far narrower than a hybrid functional's, and we haven't tested it against measurement."], "caution": "Some of these results are doubtful; see the notes after them.", "structure": {"cell": {"a": 6.81, "b": 6.942, "c": 6.735}, "sites": [["Sc", "4k", 0, 0, 0.2569], ["Pa", "2b", 0.5, 0, 0], ["I", "2c", 0.5, 0, 0.5], ["O", "4g", 0.1909, 0, 0], ["O", "4h", 0.1967, 0, 0.5], ["O", "8n", 0, 0.3046, 0.2602]], "relaxed_in": "r²SCAN", "starting_structure": "a calculated one from the Alexandria database"}, "values": {"electron_mass_mₑ": 1.2, "electron_masses_by_direction_mₑ": {"along a": 1.0, "along b": 1.2, "along c": 1.5}, "electron_density_of_states_mass_mₑ": 1.2, "effective_density_of_conduction_states_at_300_K_per_cm3": 3.3e+19, "conduction_bottom_at": "zone-boundary point k = (0, 1, 0)", "distance_to_the_next_conduction_band_eV": 0.24, "hole_mass_mₑ": 0.97, "hole_masses_by_direction_mₑ": {"along a": 0.38, "along c": 2.4, "along b": 44}, "hole_density_of_states_mass_mₑ": 4.7, "effective_density_of_valence_states_at_300_K_per_cm3": 2.6e+20, "valence_top_at": "near k = (0.48, 0.08, 0.5)", "distance_to_the_next_valence_band_eV": 1.33}, "ground_state": {"method": "r²SCAN", "program": "dft", "energy_above_hull_meV_per_atom": 127, "magnetic_order": "none"}, "notes_on_the_results": {"notes": ["HSE06 puts the valence top at zone-boundary point k = (0.5, 0.5, 0.5), so the holes' masses may differ from these."]}, "run_times": {"this_property": ["r²SCAN single point with band energies, 2 runs (12 atoms, 72 k-points): 9 s (bands at 1 k-point) and 17 s (bands at 75 k-points) on 4 vCPUs (Intel Xeon).", "r²SCAN single point with band energies, 5 runs (12 atoms, 72 k-points): from 5 s (bands at 138 k-points) to 15 s (bands at 320 k-points) on 16 vCPUs (Intel Xeon), summing to 49 s.", "BoltzTraP2, band interpolation and Boltzmann transport (12 atoms, 3 bands, 719 irreducible k-points): 26 s on 4 vCPUs (AMD EPYC).", "Together these used 17 vCPU-minutes."]}}